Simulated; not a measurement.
{"formula": "LuCu6O8", "space_group": "Fm-3m", "property": "magnetocrystalline anisotropy and orbital moments", "method": {"name": "r²SCAN with spin–orbit coupling, by second variation with a local stand-in for r²SCAN's exchange–correlation kernel in the spins' response", "program": "dft", "known_error": "On 20 ferromagnetic metals in our tests, given their measured structures and orders, it had the measured easy direction for 15 and the anisotropy constant within a factor of two for 10, but another order can reverse its sign."}, "notes": ["These values belong to the calculated collinear order, which may well not be the real one, and another order would have others.", "The finest k-mesh has 1,728 points, with 113 empty bands and a smearing of 0.1 eV.", "In the calculated order, spins are opposed in half of the Cu–Cu pairs at 3.25 Å and in all at 4.59 Å. The real crystal's pattern can be another.", "The remaining notes are on the crystal's structure and ground state.", "Without a U, r²SCAN can turn an insulating oxide or halide with moments into a metal.", "r²SCAN can give a metal moments that are too large, or that the real one lacks, and can choose the wrong order."], "caution": "The crystal's structure or ground state is in some doubt; see the notes after the results.", "structure": {"cell": {"a": 9.185}, "sites": [["Lu", "4a", 0, 0, 0], ["Cu", "24d", 0, 0.25, 0.25], ["O", "32f", 0.1432, 0.1432, 0.1432]], "relaxed_in": "r²SCAN", "starting_structure": "a calculated one, made by putting other elements into a structure from the Materials Project or the Crystallography Open Database and relaxing it with the learned potential PET-OMat"}, "values": {"anisotropy_constant_MJ_per_m3": null}, "ground_state": {"method": "r²SCAN", "program": "dft", "energy_above_hull_meV_per_atom": 44, "magnetic_order": "ferrimagnetic"}, "notes_on_the_results": {"notes": ["None of the figures below is given as a value, since it is an oxide or a halide that comes out as a metal, which is often false and then spoils the anisotropy.", "Spin–orbit coupling is added to the collinear state by second variation. In r²SCAN the spin moments within atomic spheres are Cu 0.54 and −0.34; O 0.19 and −0.01 μB. The net spin moment gives μ₀M = 0.05 T.", "The easy axis comes out as [1 −1 −1]. Spins at right angles to it, along [110], cost 0.104 meV per magnetic atom more, so K = 0.51 MJ/m³, to within about 0.08 from the k-points and their smearing. The order has less symmetry than the crystal, and these directions are for one of its domains.", "Orbital moments within atomic spheres, in second variation, with the spins along [1 −1 −1] and then along [110], and positive where parallel to the atom's spin: Cu 0.026 and 0.027 μB.", "The remaining notes are on the crystal's structure and ground state.", "In its magnetic order, a distortion strains the crystal by up to 0.4% and shifts atoms by up to 0.02 Å, which is averaged out in the structure that is given."]}, "run_times": {"this_property": ["r²SCAN single point with force-theorem magnetic anisotropy, 2 runs (15 atoms, 6×6×6 k-mesh, spin-polarised): 49 s and 93 s (12×12×12 k-mesh for the non-self-consistent bands) on 16 vCPUs (AMD EPYC).", "pymatgen, Ewald sums of magnetic dipoles: 1 s on 4 vCPUs (AMD EPYC).", "Together these used 38 vCPU-minutes."]}}